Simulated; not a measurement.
{"formula": "YCr6Ge6", "space_group": "Amm2", "property": "orbital make-up of the electronic states", "method": {"name": "r²SCAN, with Löwdin's projections of the states", "program": "our DFT code", "known_error": "In our tests on 61 crystals, our DFT code and VASP agreed within 0.05 eV on a centre and 1 point on a share nine times in ten, but another choice of orbitals often changes a share by 10 to 60% of itself, and typically moves a centre by 0.1 eV, or by 0.3 for an early metal's d and 0.7 for a metal's p."}, "notes": ["Our DFT code projects the states on free atoms' orbitals, made orthogonal by Löwdin's method, and our own script averages over energy, so counts and shares are approximate.", "A shell's centre is the mean energy of the middle 80% of its filled states, over all its element's atoms, and its marks are the means around their 10% and 90% points. Its count includes its share of the bonds, so a formally empty shell has one too.", "Energies are from the Fermi level, and states are counted down to −17 eV. A shell may have gaps between its marks, so its centre is a mean and needn't be a level. Weight in a distant band can pull a mark far out, and the centre too.", "Densities of states are of both spins, and are converged to about 5%, except beside narrow peaks and in dips. Those at the Fermi level are averaged over about 0.1 eV, so beside a steep edge they take in its tail.", "The rest of the states lies in shells that aren't named, such as most elements' outer s, or in no orbital, as between the atoms. Most metals' empty p shells aren't projected on, so their neighbours' counts and shares take in part of that weight.", "The d shell of Y is wide enough to take in part of the neighbours' states, so its weight in the filled states and at the Fermi level can be too high.", "The remaining notes are on the crystal's structure and ground state.", "r²SCAN can give a metal moments that are too large, or that the real one lacks, and can choose the wrong order.", "r²SCAN's large moments on Cr made several metals' volumes over 5% too large in our tests."], "caution": "The crystal's structure or ground state is in some doubt; see the notes after the results.", "values": {"filled_shells": {"Y 4d": {"electrons_per_atom": 2.3, "centre_eV": -3.18, "lower_mark_eV": -8.6, "upper_mark_eV": -0.7}, "Cr 3d": {"electrons_per_atom": 5.1, "centre_eV": -2.38, "lower_mark_eV": -4.7, "upper_mark_eV": -0.8}, "Ge 4s": {"electrons_per_atom": 1.4, "centre_eV": -9.07, "lower_mark_eV": -11.2, "upper_mark_eV": -4.7}, "Ge 4p": {"electrons_per_atom": 2.9, "centre_eV": -3.5, "lower_mark_eV": -7.0, "upper_mark_eV": -1.2}}, "states_at_the_fermi_level_per_eV_per_atom": 0.32, "mean_states_per_eV_per_atom_in_ranges_from_the_fermi_level": {"−1.5 to 0 eV": 0.51, "−0.3 to 0 eV": 0.27, "0 to 0.3 eV": 0.48, "0 to 1.5 eV": 0.68}, "shares_at_the_fermi_level_percent": {"Cr 3d": 64, "Ge 4p": 18, "Y 4d": 9, "Ge 4s": 3, "the rest": 5}, "states_at_the_fermi_level_per_eV_per_atom_of_its_element": {"Y 4d": 0.38, "Cr 3d": 0.44, "Ge 4s": 0.024, "Ge 4p": 0.12}}, "structure": {"cell": {"a": 8.286, "b": 9.375, "c": 5.294}, "sites": [["Y", "2a", 0, 0, 0], ["Cr", "4c", 0.2529, 0, 0.4799], ["Cr", "8f", 0.2509, 0.2437, 0.2622], ["Ge", "4c", 0.3474, 0, 0.9803], ["Ge", "4d", 0, 0.1621, 0.5073], ["Ge", "4e", 0.5, 0.1646, 0.5146]], "relaxed_in": "r²SCAN", "starting_structure": "a calculated one from the Materials Project"}, "ground_state": {"method": "r²SCAN", "program": "our DFT code", "energy_above_hull_meV_per_atom": 0, "magnetic_order": "antiferromagnetic"}, "notes_on_the_results": {"notes": ["Within 1.5 eV of the Fermi level the density of states, per eV and atom and averaged over about 0.1 eV, is highest (0.96) at the upper end of that range. Within 1.5 eV of the Fermi level it is lowest (0.25) at −0.20 eV.", "The remaining notes are on the crystal's structure and ground state.", "The crystal's relaxation began in space group P6/mmm with 13 atoms in the primitive cell, and didn't keep that symmetry.", "A non-collinear magnetic order, of which none was calculated, is likely to be lower."]}, "run_times": {"this_property": ["Our DFT code, r²SCAN single point with density of states (26 atoms, 140 k-points, 728-point k-mesh for the density of states, spin-polarised): 3.8 min on 16 vCPUs (AMD EPYC)."]}}